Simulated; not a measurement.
{"formula": "IrZn2Al", "space_group": "I4/mmm", "property": "Bader charges", "method": {"name": "r²SCAN, with Bader's analysis of the density", "program": "our DFT code", "known_error": "In our tests on over 100 crystals, our DFT code's and VASP's mean charges of an element differed by 0.01 e in the median, and by about 0.3 e at most, in perchlorates, where our DFT code's match a calculation with all the electrons."}, "notes": ["A Bader charge is not an oxidation state: in a salt it's usually smaller, and in an alloy it also counts how the atoms share the space.", "Our own script averages the atoms' charges, and gives any maximum of the density on a bond between two like atoms of a non-metal or metalloid to those atoms.", "Electrons between the atoms, as in an electride, count as an atom's unless the density has a maximum there.", "The values leave out spin–orbit coupling."], "structure": {"cell": {"a": 3.676, "c": 8.099}, "sites": [["Ir", "2a", 0, 0, 0], ["Zn", "4d", 0, 0.5, 0.25], ["Al", "2b", 0, 0, 0.5]], "relaxed_in": "r²SCAN", "starting_structure": "a calculated one from the Alexandria database"}, "values": {"mean_charges_e": {"Ir": -2.18, "Zn": 0.13, "Al": 1.92}, "mean_basin_volumes_Å3": {"Ir": 24.0, "Zn": 12.3, "Al": 6.1}}, "ground_state": {"method": "r²SCAN", "program": "our DFT code", "energy_above_hull_meV_per_atom": 75, "magnetic_order": "none"}, "run_times": {"this_property": ["Our DFT code, r²SCAN single point with Bader charges (4 atoms, 3,888 k-points): 25 s on 4 vCPUs (AMD EPYC)."]}}